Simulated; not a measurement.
{"formula": "Cu3Al", "space_group": "Pm-3m", "property": "dilute substitutional solute", "of": {"solute": "Si"}, "method": {"name": "r²SCAN supercell, relaxed in a fixed cell and corrected for its strain", "program": "dft", "known_error": "In pure non-magnetic metals, plain r²SCAN missed 22 measured heats of solution by 0.13 eV on average and up to 0.5, 32 changes of volume by 0.6 Å³ and up to 3.8, with transition metals' the worst, and 18 bindings with a vacancy by 0.07 eV and up to 0.2, and all three heats at saturation were 0.3 to 0.7 eV too high; no compound was checked."}, "notes": ["One atom of Si took the place of one of Al or Cu in a supercell of 64 atoms that repeats every 10.3 Å, and the atoms were relaxed in the fixed cell. Each of two unlike sites was calculated.", "No site between the atoms was calculated. Each relaxation kept its starting symmetry, so a lower form with less would have been missed. Zero-point motion and the entropy of vibrations are left out."], "structure": {"cell": {"a": 3.642}, "sites": [["Cu", "3c", 0, 0.5, 0.5], ["Al", "1a", 0, 0, 0]], "relaxed_in": "r²SCAN", "starting_structure": "an ordered model of a disordered alloy, made by putting other elements into a structure from the Materials Project or the Crystallography Open Database and relaxing it with the learned potential PET-OMat"}, "values": {"replaces": "Al", "heat_of_solution_from_its_element_eV": -0.01, "chemical_potential_of_the_replaced_atom_for_that_heat_from_its_element_eV": -0.61, "heat_of_solution_at_saturation_eV": 0.15, "change_of_volume_Å3_per_solute_atom": -2.1}, "ground_state": {"method": "r²SCAN", "program": "dft", "energy_above_hull_meV_per_atom": 11, "magnetic_order": "none"}, "notes_on_the_results": {"notes": ["Its heat of solution on Al is −0.01 eV, counted from Si (space group Fd-3m). That is for the growth of the host that favours the solute most, with a chemical potential, counted from the element at 0 K, of −0.61 eV for Al, in equilibrium with solid Cu₁₀Al₃ (structure by analogy). It would be 0.49 eV on Cu, in the growth that favours each. At saturation the heat on Al is 0.15 eV, with chemical potentials, counted from the elements at 0 K, of −0.16 eV for Si and −0.61 eV for Al, in equilibrium with solid Cu₉Al₄ from the Materials Project and solid Cu₄Si from our own calculations. That heat depends on how stable solid Cu₄Si really is, for which only a predicted structure was used. The higher that is, the less dissolves.", "Relaxing moves the nearest atoms: 12 Cu by 0.02 Å inwards on average. By the cell's stress and the host's bulk modulus, each atom of Si would shrink the crystal by 2.1 Å³, or 18% of a mean atom's volume. No moment was put on the solute.", "The remaining notes are on the crystal's structure and ground state.", "The crystal lies 11 meV per atom above another structure of this formula, one from the Materials Project in space group Pmmn."]}, "run_times": {"this_property": ["Choice of a supercell: 3 s on 16 vCPUs (AMD EPYC).", "r²SCAN single point, 3 runs (4 atoms, 3,456 k-points): 7 to 11 s each on 4 vCPUs (AMD EPYC), summing to 27 s.", "r²SCAN single point, 4 runs (64 atoms): from 38 s (3×3×3 k-mesh, spin-polarised) to 92 s (6×6×6 k-mesh) on 16 vCPUs (AMD EPYC), summing to 3.7 min.", "r²SCAN relaxation in a fixed cell, 4 runs (64 atoms, 3×3×3 k-mesh, 4 steps): 23 to 31 s each on 16 vCPUs (AMD EPYC), summing to 1.7 min.", "Together these used 89 vCPU-minutes.", "Its runs, timed or not, include those on the perfect crystal, but not any shared ones behind its elements' energies and its competing phases."]}}